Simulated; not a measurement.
{"formula": "FeInO3", "space_group": "P6_3/mmc", "property": "altermagnetism and spin splitting", "method": {"name": "r²SCAN+U (U = 2.5 eV on Fe)", "program": "dft", "known_error": "Its classing of a given order agreed with a second analysis for all 137 antiferromagnets in our tests, so it is as sure as the calculated order and structure."}, "notes": ["These values belong to the calculated collinear order, which may well not be the real one, and another order would have others.", "The remaining notes are on the crystal's structure and ground state.", "In our tests on oxides, the gap in r²SCAN with a U missed measured ones by 0.5 eV on average, and was about as often too wide as too narrow.", "r²SCAN+U can choose the wrong magnetic order, or give one to a crystal that really has none."], "caution": "The crystal's structure or ground state is in some doubt; see the notes after the results.", "structure": {"cell": {"a": 3.342, "c": 12.221}, "sites": [["Fe", "2c", "1/3", "2/3", 0.25], ["In", "2a", 0, 0, 0], ["O", "2b", 0, 0, 0.25], ["O", "4f", "1/3", "2/3", 0.0856]], "relaxed_in": "r²SCAN+U (U = 2.5 eV on Fe)", "starting_structure": "a measured one from the Crystallography Open Database"}, "values": {"is_altermagnet": false, "largest_spin_moment_within_a_sphere_μB": 3.84}, "ground_state": {"method": "r²SCAN+U", "program": "dft", "energy_above_hull_meV_per_atom": 12, "magnetic_order": "antiferromagnetic"}, "notes_on_the_results": {"notes": ["In the calculated order, spins are opposed in 2/3 of the Fe–Fe pairs at 3.34 Å. The real crystal's pattern can be another.", "It isn't an altermagnet, since a translation takes one spin's atoms to the other's, which makes the two spins' bands the same at every k-point. None of the orders that were searched is one.", "The remaining notes are on the crystal's structure and ground state.", "A non-collinear magnetic order, of which none was calculated, is likely to be lower.", "In its magnetic order, a distortion shifts atoms by up to 0.02 Å, which is averaged out in the structure that is given."]}}